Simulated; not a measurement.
{"fragment": "CH3CH(CH3)OH", "formula": "C3H8O", "covered_by": "tmm*, 3 in the cell, or 2.9 a nm²", "abbreviations": {"tmm": "trimethylenemethane, C4H6"}, "face": "Ru(0001)", "about": "Part of a network of reactions for the thermal atomic layer deposition of Ru on itself. The slab was cut from the crystal at rev-vdW-DF2's lattice (a = 2.711, c = 4.276 Å), and is 6.4 Å thick, with its lowest 50% of atoms held. In rev-vdW-DF2's tests of this slab with Cl, CO and an adatom, a finer k-mesh than the energies' moved an energy of adsorption by up to 0.01 eV (0.5%), a wider cell (where the site was the same) by 0.01 eV (0.6%), and more held layers by 0.07 eV (3.3%), where the percentages are of those energies' mean size.", "method": "Plane-wave PAW DFT in our DFT code. rev-vdW-DF2 made the structures and vibrations, from starts that learned potentials proposed, and r²SCAN+rVV10, optB88-vdW and RPBE are single points on those structures. optB88-vdW is close kin to rev-vdW-DF2, so their agreement shows little. RPBE has no dispersion, so it binds large fragments too weakly, to the slab and to each other. A star marks what is adsorbed. Energies are electronic, with no zero-point energy unless they say so. PET-MAD ran with D3 dispersion. The slab is Ru64, with its lowest 32 atoms held, in a cell of 1.02 nm² by 27.5 Å, with a dipole correction. Its k-mesh is 2×2 shifted for structures and 3×3 shifted for energies, which are extrapolated from a Gaussian smearing of 0.2 eV. Each energy had a search for lower electronic states. rev-vdW-DF2's also tested for a magnet, and the other methods have spin only where it found one. In a bond or a structure the slab's atoms are marked (s) and the layer's (l), and z is from the slab's highest atom under the layer alone. Atoms count as bonded within 1.22 times the sum of their covalent radii plus 0.1 Å, and hollows of different stacking aren't told apart. Wavenumbers are with the slab held still, so by the reduced mass the stretch of a bond to one of its atoms is too low, by up to about half where that atom is much the lighter. The layer is held still too, so the stretch of a heavy atom's bond to one of its light atoms can be several times too low. The layer's copies are spectators, and whatever the equation names is added to them. Every structure has that same count, which stay whole on the slab but are arranged anew, and its energy is taken against the layer alone, as its own search arranged it, which needn't be the lowest way. What is added can squeeze the spectators into the rest of a small cell, which can cost more than on a wide face at this coverage. Only a metal atom that is added, bare or in a complex, may bond to spectators, and not if one of its ligands is their like. Any other bond to one counts as another species, and so as another step. Whether such a layer would form, or last at a process's temperature, isn't tested here.", "the_layer_alone_in_rev-vdW-DF2": {"copies_by_their_bonds": {"C to 1 Ru (×3)": 2, "C to 1 Ru (×4)": 1}}, "known_errors": ["Against 9 binding energies of H, O and small molecules on Ru, Rh and Ir, derived from measurements, the mean absolute error was 0.33 eV (29% of the mean size) in rev-vdW-DF2, 0.49 (43%) in r²SCAN+rVV10, 0.33 (29%) in optB88-vdW and 0.29 (25%) in RPBE. In rev-vdW-DF2, all of them were too strong. RPBE's error is mostly that of NH₃ and two alkanes, which it binds too weakly or not at all. In rev-vdW-DF2, 7 differences between them of over 0.2 eV (0.61 on average) were 25% off, and 100% had the right sign. So rev-vdW-DF2 missed our pass mark (0.2 eV and 25%, with differences under 50% off and 85% right in sign). Trends between faces are barely tested. No measured case had a halogen, a precursor or a large ligand, or was on Mo or a compound.", "That check is of clean faces. Among spectators only two values were checked, water's binding among O on Ru and CO's barrier to burning among O on Rh (with 0.44 of a layer, against the measured 0.5), and the mean absolute error was 0.18 eV (20% of the mean size) in rev-vdW-DF2, 0.33 (37%) in r²SCAN+rVV10, 0.18 (21%) in optB88-vdW and 0.27 (30%) in RPBE. These are too few for a pass.", "A lower arrangement may exist. A fragment that is no step's reactant has seldom had such a start.", "Of 161 random states and tops on covered faces, a search twice as long from another seed found one lower by over 0.1 eV for 29 (18%), by 1.12 eV at most, and only a higher one for 25. It found one for 1 of the 2 that had none.", "In 14 random cases with no spin in the narrower cells, VASP's r²SCAN+rVV10 gave the saddles' heights over their two ends within 0.008 eV of this program's on average (1.0% of their mean size), and 0.04 eV at worst."], "search": "The learned potential PET-MAD relaxed 72 starts, and then 32 changes to the lowest. Some were set aside, as a spectator broke up (1 start). Another learned potential relaxed the lowest again. DFT relaxed 4 of the proposed structures.", "reaction": "CH3CH(CH3)OH(g) → CH3CH(CH3)OH*", "its_energy_eV": {"covered": {"rev-vdW-DF2": -0.34, "r²SCAN+rVV10": -0.4, "optB88-vdW": -0.46, "RPBE": 0.1, "range": "0.56 eV, 172% of their mean size (0.12 eV without RPBE)", "signs": "differ, but only by RPBE's"}, "clean": {"rev-vdW-DF2": -0.91, "r²SCAN+rVV10": -1.1, "optB88-vdW": -0.97, "RPBE": -0.02}}, "rise_from_the_clean_face_eV": {"rev-vdW-DF2": 0.57, "r²SCAN+rVV10": 0.7, "optB88-vdW": 0.51, "RPBE": 0.13, "range": "0.57 eV, 119% of their mean size (0.19 eV without RPBE)", "signs": "agree"}, "in_rev-vdW-DF2": {"bonded": "it lies clear of the slab", "bonded_on_the_clean_face": "O to 1 Ru", "bonds_to_the_slab_Å": "none, and the nearest contact is 4.56 Å", "own_bonds_Å": {"C1–C5": 1.52, "C5–C7": 1.52, "C5–O11": 1.44}, "bader_charge_e": -0.01, "bader_charges_e": {"C1": 0.02, "C5": 0.5, "C7": 0.03, "O11": -1.06}, "work_function_eV": {"the_layer_alone": 4.04, "with_it": 3.67}, "wavenumbers_cm-1": "17i 17 42 51 54 83 225 266 322 356 409 470 801 900 916 927 1063 1113 1147 1240 1323 1343 1359 1374 1429 1434 1446 1454 2872 2930 2951 2998 3010 3021 3025 3648", "to_the_nearest_spectators_Å": ["H12–H(l) 2.21", "H3–H(l) 2.51", "O11–H(l) 2.67"], "structure_Å": "C1 0.00 0.00 5.72; H2 -1.06 -0.27 5.64; H3 0.25 0.67 4.89; H4 0.14 0.55 6.67; C5 0.89 -1.24 5.68; H6 0.64 -1.89 6.55; C7 2.37 -0.90 5.73; H8 2.97 -1.81 5.66; H9 2.63 -0.24 4.89; H10 2.61 -0.39 6.67; O11 0.68 -1.98 4.47; H12 -0.26 -2.23 4.42; H(l) -1.07 -1.41 2.54; H(l) -0.69 0.71 2.56; H(l) 2.53 -2.18 2.55"}, "notes": ["CH3CH(CH3)OH* is bound differently on the clean face (O to 1 Ru), so the two faces' values are of unlike states."], "run_times": ["a search for a fragment's layers with the learned potential PET-MAD (124 atoms): 1,843 s on 16 vCPUs (AMD EPYC).", "anneals by molecular dynamics, and relaxations with a learned potential, and not DFT (94 atoms): 102 s on one shared H100.", "relaxations with a learned potential, and not DFT, 2 runs (94 to 106 atoms): 1 s each on one shared H100.", "rev-vdW-DF2 relaxation of a slab in our DFT code, 8 runs (94 to 106 atoms): 94 to 958 s each on 16 vCPUs (AMD EPYC, Intel Xeon).", "rev-vdW-DF2 single point on a slab in our DFT code, with a search for lower electronic states, 4 runs (94 to 106 atoms): 31 to 422 s each on 16 vCPUs (AMD EPYC).", "a search for a fragment's poses with the learned potential PET-MAD (76 atoms): 499 s on 16 vCPUs (AMD EPYC).", "a search for a fragment's poses among spectators with the learned potential PET-MAD (106 atoms): 538 s on 16 vCPUs (Intel Xeon).", "r²SCAN+rVV10 single point on a slab in our DFT code, with a search for lower electronic states, 2 runs (94 to 106 atoms): 144 to 151 s each on 16 vCPUs (AMD EPYC).", "optB88-vdW single point on a slab in our DFT code, with a search for lower electronic states, 2 runs (94 to 106 atoms): 44 to 120 s each on 16 vCPUs (AMD EPYC, Intel Xeon).", "RPBE single point on a slab in our DFT code, with a search for lower electronic states, 2 runs (94 to 106 atoms): 42 to 79 s each on 16 vCPUs (AMD EPYC, Intel Xeon).", "rev-vdW-DF2 force constants of an adsorbate by finite differences in our DFT code, 2 runs (106 atoms): 715 to 1,503 s each on 16 vCPUs (AMD EPYC, Intel Xeon)."]}